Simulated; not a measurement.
{"formula": "TaW2Mo8", "space_group": "C2/m", "property": "Bader charges", "method": {"name": "r²SCAN, with Bader's analysis of the density", "program": "our DFT code", "known_error": "In our tests on over 100 crystals, our DFT code's and VASP's mean charges of an element differed by 0.01 e in the median, and by about 0.3 e at most, in perchlorates, where our DFT code's match a calculation with all the electrons."}, "notes": ["Sites are numbered by element in the order of the structure's list, and are given only where an element's atoms differ by 0.05 e or more.", "A Bader charge is not an oxidation state: in a salt it's usually smaller, and in an alloy it also counts how the atoms share the space.", "Our own script averages the atoms' charges, and gives any maximum of the density on a bond between two like atoms of a non-metal or metalloid to those atoms.", "Electrons between the atoms, as in an electride, count as an atom's unless the density has a maximum there.", "The values leave out spin–orbit coupling."], "values": {"mean_charges_e": {"Ta": 0.66, "W": -0.15, "Mo": -0.05}, "charges_of_unlike_sites_e": {"Mo1": -0.05, "Mo2": -0.02, "Mo3": -0.11, "Mo4": 0.01}, "mean_basin_volumes_Å3": {"Ta": 14.7, "W": 16.9, "Mo": 15.7}}, "structure": {"cell": {"a": 13.048, "b": 4.479, "c": 6.898, "beta": 120.03}, "sites": [["Ta", "2a", 0, 0, 0], ["W", "4i", 0.2718, 0, 0.3632], ["Mo", "4i", 0.0911, 0, 0.4563], ["Mo", "4i", 0.1829, 0, 0.9076], ["Mo", "4i", 0.3619, 0, 0.8167], ["Mo", "4i", 0.4551, 0, 0.2736]], "relaxed_in": "r²SCAN", "starting_structure": "a calculated one from the Alexandria database"}, "ground_state": {"method": "r²SCAN", "program": "our DFT code", "energy_above_hull_meV_per_atom": 4, "magnetic_order": "none"}, "run_times": {"this_property": ["Our DFT code, r²SCAN single point with Bader charges (11 atoms, 560 k-points): 23 s on 16 vCPUs (AMD EPYC)."]}}